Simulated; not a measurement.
{"formula": "C12H18", "space_group": "R-3", "property": "refractive index and optical absorption", "method": {"name": "r²SCAN+rVV10 by independent particles, moved to HSE06's gap, without excitons, local fields, phonons or spin–orbit coupling", "program": "dft", "known_error": "In our tests on three crystals of molecules or rare-gas atoms the refractive index was 6 to 9% too high, partly because their relaxed cells are denser than the measured ones."}, "notes": ["Local fields, which are strong in a molecule or a molecular ion, would lower the index most along its bonds, and can halve the birefringence.", "The onsets rest on HSE06's gap, which is too narrow in such crystals, and leave out excitons, which lower a real edge and so take back much of that error, or reverse it. In our two tests, that gap lay 0.3 and 0.4 eV above the measured edge of absorption.", "Coordinates of k are in the reciprocal axes of the conventional cell.", "The remaining notes are on the crystal's structure and ground state.", "A measured crystal that otherwise matches it is reported with a distortion to a lower symmetry, which the calculated one lacks.", "In a crystal of molecules, the gap in r²SCAN+rVV10 was typically 35 to 45% narrower than by G₀W₀ in our tests."], "values": {"refractive_index_at_long_wavelengths": 1.74, "electronic_permittivity": 3.01, "refractive_index_at_589_nm": 1.77, "refractive_index_at_589_nm_by_polarisation": {"across c": 1.86, "along c": 1.58}, "birefringence_at_long_wavelengths": 0.248, "birefringence_at_589_nm": 0.283, "abbe_number": 27, "onset_of_direct_absorption_at_1_per_μm_eV": 4.97, "onset_above_band_gap_eV": 0.03, "onset_of_direct_absorption_at_10_per_μm_eV": 5.02, "direct_absorption_at_589_nm_per_μm": 0, "efficiency_of_an_ideal_solar_cell_0.5_μm_thick_by_direct_absorption_percent": 0.0}, "structure": {"cell": {"a": 8.665, "c": 10.514}, "sites": [["C", "18f", 0.0483, 0.4664, 0.3242], ["C", "18f", 0.0645, 0.8803, 0.001], ["H", "18f", 0.0365, 0.7417, 0.3921], ["H", "18f", 0.0454, 0.2217, 0.7514], ["H", "18f", 0.0745, 0.858, 0.6059]], "relaxed_in": "r²SCAN+rVV10", "starting_structure": "a measured one, of the deuterated compound, from the Crystallography Open Database"}, "ground_state": {"method": "r²SCAN+rVV10", "program": "dft", "energy_above_hull_meV_per_atom": 65, "magnetic_order": "none"}, "notes_on_the_results": {"notes": ["Every transition is moved up by 0.76 eV, which makes the least direct gap 4.97 eV, as in HSE06. The band gap in HSE06 is 4.94 eV, and without phonons nothing is absorbed between the two.", "The transition across r²SCAN+rVV10's least direct gap, at the zone-boundary point k = (0.5, 0, 0.5), is allowed: its Kane energy 2|p|²/m is 1.53 eV, as a mean over polarisations (2.2 across c and 0.17 along c).", "The polarisations' onsets lie close together: their spread, from where one reaches 1 per μm to where all do, is 0.02 eV.", "Up to 12 eV, the mean ε₂, smoothed by 0.1 eV, has peaks of 5.8 at 5.6 eV, 0.47 at 7.8 eV and 1.8 at 9.9 eV.", "The remaining notes are on the crystal's structure and ground state.", "The crystal's relaxation began in space group P-1 with 30 atoms in the primitive cell, and ended within 0.03 Å of the higher symmetry of space group R-3."]}, "run_times": {"this_property": ["HSE06 single point with band energies (30 atoms, 3×3×3 k-mesh, bands at 8 k-points): 22 s on 16 vCPUs (Intel Xeon).", "r²SCAN+rVV10 single point with independent-particle optics (30 atoms, 90 k-points, 96 bands, k·p interpolation between the k-points): 23 s on 16 vCPUs (Intel Xeon).", "r²SCAN+rVV10 single point with independent-particle optics (30 atoms, 90 k-points, 1 k-point for the optics, 43 empty bands): 14 s on 16 vCPUs (Intel Xeon).", "Together these used 16 vCPU-minutes."]}}